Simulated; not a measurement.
{"formula": "La2MgMnO6", "space_group": "R-3", "property": "electronic permittivity and Born charges", "method": {"name": "HSE06 perturbation theory, with the ions held, on the structure from r²SCAN+U (U = 1.7 eV on Mn), in its magnetic order and averaged over that order's domains", "program": "dft", "known_error": "In our tests of HSE06 on 15 magnetic insulators, beside four in which it gave no value or didn't finish, the electronic permittivity was typically 6% from the measured one, and no crystal's mean error was much over 10%, except in two compounds of Eu, whose values were 20 and 51% too high."}, "notes": ["The indices and the reflectance, at normal incidence, hold well below the gap and above the vibrations, and the polarisability is by Clausius and Mossotti's relation. A single permittivity is a mean over directions, and the single index and the reflectance follow from the mean electronic permittivity. The principal indices are listed lowest first, and the birefringence is their spread.", "Tensors have x along a and y in the plane of a and b, and a Born tensor is that of the atom at its site's listed position, with a row for each direction of the field.", "The structure's stability wasn't tested in HSE06.", "The remaining notes are on the crystal's structure and ground state.", "In our tests on oxides, the gap in r²SCAN with a U missed measured ones by 0.5 eV on average, and was about as often too wide as too narrow.", "r²SCAN+U can choose the wrong magnetic order, or give one to a crystal that really has none."], "caution": "Some of these results are doubtful; see the notes after them.", "structure": {"cell": {"a": 5.517, "c": 13.282}, "sites": [["La", "6c", 0, 0, 0.2505], ["Mg", "3a", 0, 0, 0], ["Mn", "3b", 0, 0, 0.5], ["O", "18f", 0.0138, 0.4483, 0.2479]], "relaxed_in": "r²SCAN+U (U = 1.7 eV on Mn)", "starting_structure": "a calculated one from the Materials Project"}, "values": {"electronic_permittivity": 4.82, "refractive_index": 2.2, "principal_refractive_indices": [2.172, 2.208, 2.208], "birefringence": 0.036, "reflectance_below_the_gap": 0.14, "electronic_polarisability_Å3_per_formula_unit": 15.6, "electronic_permittivity_tensor": [[4.88, 0, 0], [0, 4.88, 0], [0, 0, 4.72]], "born_charges_e": [{"site": "La", "mean": 4.26, "tensor": [[4.39, 0.21, 0], [-0.21, 4.39, 0], [0, 0, 4.0]]}, {"site": "Mg", "mean": 2.58, "tensor": [[2.61, -0.24, 0], [0.24, 2.61, 0], [0, 0, 2.54]]}, {"site": "Mn", "mean": 3.79, "tensor": [[3.85, -0.33, 0], [0.33, 3.85, 0], [0, 0, 3.68]]}, {"site": "O", "mean": -2.48, "tensor": [[-2.35, -0.28, 0.3], [-0.33, -2.72, 0.37], [0.29, 0.41, -2.37]]}]}, "ground_state": {"method": "r²SCAN+U", "program": "dft", "energy_above_hull_meV_per_atom": 0, "magnetic_order": "antiferromagnetic"}, "notes_on_the_results": {"notes": ["The field's k-mesh was a little too coarse. So HSE06's response is corrected by half of the change that PBEsol+U shows from that mesh to a converged one, since HSE06's electronic permittivity changed by about that share in our tests. Uncorrected, the mean electronic permittivity is 4.76."]}, "run_times": {"this_property": ["HSE06 single point (20 atoms, 12 k-points, spin-polarised): 26 s on 16 vCPUs (AMD EPYC).", "HSE06 DFPT permittivity and Born charges with their ground state (20 atoms, 12 k-points, spin-polarised): 14 min on 16 vCPUs (AMD EPYC).", "PBEsol+U single point (20 atoms, 36 k-points, spin-polarised): 16 s on 4 vCPUs (AMD EPYC).", "PBEsol+U single point (20 atoms, 168 k-points, spin-polarised): 14 s on 16 vCPUs (AMD EPYC).", "PBEsol+U single point with band energies, 3 runs (20 atoms, 168 k-points, spin-polarised): from 13 s (bands at 15 k-points) to 30 s (bands at 155 k-points) on 16 vCPUs (AMD EPYC), summing to 63 s.", "PBEsol+U DFPT permittivity and Born charges with their ground state, 2 runs (20 atoms, spin-polarised): 47 s (12 k-points) and 3.8 min (64 k-points, 64-point k-mesh for the field's response in a reduced basis) on 16 vCPUs (AMD EPYC).", "Together these used 5.5 vCPU-hours."]}}